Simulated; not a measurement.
{"formula": "CsTmS2", "space_group": "P6_3/mmc", "property": "effective masses", "method": {"name": "r²SCAN+rVV10 without spin–orbit coupling or phonons, as the bare bands' conductivity masses, averaged over each edge's carriers at 300 K", "program": "Our DFT code and BoltzTraP2 26.3.1", "known_error": "We have no test with 4f electrons in the core, and in our tests against HSE06 with spin–orbit coupling, r²SCAN's mean masses were 8% off for the electrons of 12 semiconductors and 13% off for the holes of nine, which were mostly too light."}, "notes": ["A carrier's mass is the harmonic mean over directions.", "The distance to the next band is the least at one k-point, among the states within 0.1 eV of the edge.", "Real 4f levels, which are left out, can lie within the gap, and then take the place of a band edge.", "Spin–orbit coupling splits a degenerate valence top, and can make the holes' density-of-states mass lighter.", "The remaining notes are on the crystal's structure and ground state.", "Tm is calculated as trivalent, with its 4f electrons held in the core, so their moment and levels are left out. Its PAW file is pslibrary's, regenerated with an added f projector that was set by agreement with VASP.", "Tm's empty 4f level may really lie below the conduction band, and narrow the gap.", "The gap in r²SCAN+rVV10 is usually too narrow, unless a real 4f level lies inside it."], "values": {"electron_mass_mₑ": 0.47, "electron_masses_by_direction_mₑ": {"in the ab plane": 0.45, "along c": 0.53}, "electron_density_of_states_mass_mₑ": 1.1, "effective_density_of_conduction_states_at_300_K_per_cm3": 2.9e+19, "conduction_bottom_at": "M", "distance_to_the_next_conduction_band_eV": 0.42, "hole_mass_mₑ": 1.2, "hole_masses_by_direction_mₑ": {"in the ab plane": 0.81, "along c": 10}, "hole_density_of_states_mass_mₑ": 3.6, "effective_density_of_valence_states_at_300_K_per_cm3": 1.7e+20, "valence_top_at": "Γ", "distance_to_the_next_valence_band_eV": 0.0}, "structure": {"cell": {"a": 3.995, "c": 15.97}, "sites": [["Cs", "2c", "1/3", "2/3", 0.25], ["Tm", "2a", 0, 0, 0], ["S", "4f", "1/3", "2/3", 0.5905]], "relaxed_in": "r²SCAN+rVV10", "starting_structure": "a calculated one from the Materials Project"}, "ground_state": {"method": "r²SCAN+rVV10", "program": "our DFT code", "energy_above_hull_meV_per_atom": 0, "magnetic_order_without_4f_moments": "none"}, "notes_on_the_results": {"notes": ["Two bands meet at the valence top."]}, "run_times": {"this_property": ["Our DFT code, r²SCAN+rVV10 single point with band energies, 2 runs (8 atoms, 72 k-points): 11 s (bands at 32 k-points) and 16 s (bands at 77 k-points) on 4 vCPUs (AMD EPYC).", "Our DFT code, r²SCAN+rVV10 single point with band energies, 4 runs (8 atoms, 72 k-points): from 7 s (bands at 145 k-points) to 14 s (bands at 320 k-points) on 16 vCPUs (AMD EPYC), summing to 40 s.", "BoltzTraP2, band interpolation and Boltzmann transport (8 atoms, 8 bands, 420 irreducible k-points): 34 s on 4 vCPUs (AMD EPYC).", "Together these used 15 vCPU-minutes."]}}